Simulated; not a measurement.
{"molecule": "i-Si4H10", "what": "The cross section and rate for the ionisation of isotetrasilane by electrons, with its polarisability, in the gas", "formula": "H10Si4", "ligands": {"SiH3": "silyl"}, "about": "Each species is calculated as one molecule in vacuum, in its lowest form found. Molecules are chosen to fill series, and some have never been made.", "series": ["The ions of silanes, in the gas", "The ions of SiHX3, in the gas", "The ions of SiH₄₋ₙ(SiH3)ₙ, in the gas", "The ions of SiH(SiH3)ₙ, in the gas"], "method": {"structure": "The lowest form found of the neutral, a singlet, from starts that the learned potential OrbMol-v2 proposed. It was relaxed in ωB97X-D3(BJ), in PySCF.", "cross_section": "The binary-encounter-Bethe (BEB) model of Kim and Rudd (Phys. Rev. A 50, 3954), a formula with no fitted constant, on the binding and kinetic energies of Hartree–Fock orbitals from PySCF 2.15.1. Those are in def2-TZVP. The level with the largest share (96%) of the orbital that ωB97X-D3(BJ)'s ion lacks is moved to ωB97M-V's vertical ionisation energy, as is any that lies above that, and the others keep Hartree–Fock's energies, which are often too deep. The rates depend strongly on those levels, so they're rougher than the peak. It's the total over all the ions that a collision gives, but leaves out excitation followed by autoionisation. Orbitals of like energies are listed together. Atoms beyond Ne have that basis uncontracted, and SBKJC core potentials, after Huo and Kim (Chem. Phys. Lett. 319, 576). Ionisation from those cores is left out.", "on_G₀W₀'s_levels": "The same sum, on ωB97X-D3(BJ)'s orbitals in that basis, with their binding energies from PySCF's G₀W₀ (density-fitted, by analytic continuation), and with no level moved. Each estimates a band of the photoelectron spectrum, without spin–orbit coupling, though beyond about 20 eV a real band often breaks up into satellites. Levels that DFT puts deeper than 40 eV only keep DFT's energies, and are marked so. A level's make-up is Löwdin's, in the free atoms' orbitals.", "dipole_and_polarisability": "ωB97M-V without its VV10 term, in PySCF, with all electrons in x2c-TZVPPall and diffuse functions. The polarisability is the electronic part alone, from the dipole in small static fields."}, "checks_against_measurements": ["On 13 measured peak cross sections of main-group molecules (etchants, CO2 and halides of Si, Ga, Ge and Sn), BEB on Hartree–Fock's levels is off by a mean of 1.54 Å² (20.6%), and it misses the limits that were set beforehand (20% in values, 50% in their differences, and 85% of those with the right sign). Its mean signed error is -9.8%, and its largest is 3.71 Å². Its differences between related molecules are 38% off, and 10 of the 11 that are clearly not zero have the right sign. On those 13, BEB on G₀W₀'s levels is off by 22.7%, and misses the limits too. On 7 more (alcohols, oxides of nitrogen and C2H2), which are too few to judge, the two are off by 12.5% and 20.6%, or 16.1% and 19.5% with a rough value for SiMe4.", "The rates, and the cross sections away from the peak, aren't checked.", "On 240 measured photoelectron bands up to 20 eV, of 50 small closed-shell molecules with no metal (matched in order), G₀W₀ is off by a mean of 0.24 eV (1.6%) and at most 1.0 eV, which passes the limit of 3% that was set beforehand. On 58 measured first bands of closed shells, many with heavy atoms, G₀W₀ is off by a mean of 0.15 eV (1.3%) and at most 0.5 eV, which passes the limit of 3% that was set beforehand. Radicals' aren't checked.", "On 16 measured polarisabilities (of hydrides, halides, three metallocenes and OsO4), ωB97M-V is off by a mean of 0.31 Å³ (3.6%), which passes the limit of 6% that was set beforehand, as do its trends. It had no case like this one, so this counts as unchecked."], "vertical_ionisation_energy_eV": {"ωB97M-V": 9.84, "PBE0-D3(BJ)": 9.67, "r²SCAN-D4": 9.58, "B2GP-PLYP-D3(BJ)": 9.8, "CCSD(T)": 9.93}, "Hartree–Fock_orbitals_[binding_eV,kinetic_eV,electrons]": [[10.5, 14.2, 4, "moved to the ionisation energy"], [12.2, 15.0, 2], [13.2, 14.7, 6], [13.5, 13.8, 4], [13.8, 12.9, 2], [17.1, 10.9, 2], [19.5, 8.8, 4], [21.4, 6.4, 2]], "BEB_cross_section_Å²": {"10 eV": 0.0644, "12 eV": 0.905, "15 eV": 3.27, "20 eV": 7.74, "30 eV": 13.6, "50 eV": 17.0, "70 eV": 16.9, "100 eV": 15.6, "200 eV": 11.4, "500 eV": 6.25, "1000 eV": 3.68}, "its_peak": {"eV": 58, "Å²": 17.1}, "BEB_rate_coefficient_for_Maxwellian_electrons_m³_per_s": {"kT = 2 eV": {"value": 5.3e-16, "with_the_methods'_highest_and_lowest_ionisation_energies": [5.1e-16, 6e-16]}, "kT = 3 eV": {"value": 4.3e-15, "with_the_methods'_highest_and_lowest_ionisation_energies": [4.2e-15, 4.7e-15]}, "kT = 5 eV": {"value": 2.8e-14, "with_the_methods'_highest_and_lowest_ionisation_energies": [2.7e-14, 2.9e-14]}, "kT = 10 eV": {"value": 1.4e-13, "with_the_methods'_highest_and_lowest_ionisation_energies": [1.3e-13, 1.4e-13]}}, "on_G₀W₀'s_levels": {"G₀W₀_levels_[binding_eV,kinetic_eV,electrons,make-up]": [[10.1, 14.2, 4, "77% Si 3p"], [11.6, 15.2, 2, "51% H 1s, 45% Si 3p"], [12.6, 14.8, 6, "58% H 1s, 38% Si 3p"], [12.8, 13.6, 4, "53% H 1s, 43% Si 3p"], [13.1, 12.7, 2, "49% Si 3p, 47% H 1s"], [15.8, 10.9, 2, "42% H 1s, 33% Si 3s"], [17.9, 8.7, 4, "49% Si 3s, 39% H 1s"], [19.1, 6.2, 2, "67% Si 3s, 24% H 1s"]], "BEB_cross_section_Å²": {"12 eV": 0.78, "15 eV": 3.68, "20 eV": 8.69, "30 eV": 14.9, "50 eV": 18.3, "70 eV": 18.1, "100 eV": 16.6, "200 eV": 12.0, "500 eV": 6.58, "1000 eV": 3.87}, "its_peak": {"eV": 56, "Å²": 18.4}, "BEB_rate_coefficient_for_Maxwellian_electrons_m³_per_s": {"kT = 2 eV": 5.4e-16, "kT = 3 eV": 4.6e-15, "kT = 5 eV": 3e-14, "kT = 10 eV": 1.5e-13}, "agreement": "Its first level, at 10.14 eV, is 3% above ωB97M-V's vertical ionisation energy without its spin–orbit shift. Its peak is 7% above that on Hartree–Fock's levels, and its rate at kT = 3 eV is 7% above theirs."}, "in_ωB97M-V": {"dipole_moment_D": 0.21, "mean_polarisability_Å³": 18.4}, "atoms_in_ωB97X-D3(BJ)_Å": "Si 0.000 0.000 0.000; H -0.900 -0.861 0.819; Si -0.533 -0.200 -2.254; H -1.933 0.229 -2.510; H 0.382 0.667 -3.044; H -0.371 -1.605 -2.716; Si 2.214 -0.639 0.305; H 2.618 -0.499 1.729; H 2.423 -2.051 -0.115; H 3.086 0.236 -0.524; Si -0.232 2.226 0.629; H -1.629 2.693 0.423; H 0.675 3.059 -0.205; H 0.130 2.415 2.059", "run_times": ["ωB97X-D3(BJ) relaxations of a neutral species, with its vibrations, and its single points in four functionals and with spin–orbit coupling, and its ions at that structure, its Hartree–Fock orbitals and its dipole in small fields, in PySCF (14 atoms): 690 s on 4 vCPUs (AMD EPYC).", "ωB97X-D3(BJ) single points of a neutral and its cation, with the neutral's Hartree–Fock orbitals and G0W0 levels, in PySCF (14 atoms): 67 s on 4 vCPUs (AMD EPYC)."]}